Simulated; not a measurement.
{"formula": "RbPuO(AsO4)", "space_group": "C2/c", "property": "band gap", "method": {"name": "HSE06, without phonons or spin–orbit coupling", "program": "dft", "known_error": "We have no test on such magnets, and in our tests on four magnetic dioxides of actinides HSE06 missed the measured gap by 0.3 eV on average."}, "notes": ["The least direct gap is taken within one spin.", "HSE06's band edges were sought on its k-mesh, at points where the ground state's bands lie at or near their edges, and where its own levels pointed to a narrower gap. So a place that symmetry doesn't fix is usually taken from those bands, and is only rough.", "Spin–orbit coupling, which is left out, splits a partly filled f shell, and may change this gap markedly.", "Coordinates of k are in the reciprocal axes of the conventional cell.", "The remaining notes are on the crystal's structure and ground state.", "A partly filled 5f shell has several states in r²SCAN, and a calculation can end in one that is up to 0.1 eV per atom above the lowest, with another gap and another ranking of the magnetic orders.", "r²SCAN puts the filled 5f levels of plutonium too high and the empty ones too low, so the real gap may be much wider than r²SCAN's, as it was by 1.5 to 2 eV in our tests of three dioxides.", "r²SCAN can choose the wrong magnetic order, or give one to a crystal that really has none."], "caution": "The crystal's structure or ground state is in some doubt; see the notes after the results.", "structure": {"cell": {"a": 7.511, "b": 10.01, "c": 7.952, "beta": 115.59}, "sites": [["Rb", "4e", 0, 0.3354, 0.25], ["Pu", "4a", 0, 0, 0], ["As", "4e", 0, 0.6888, 0.25], ["O", "4e", 0, 0.0617, 0.25], ["O", "8f", 0.0839, 0.2134, 0.6246], ["O", "8f", 0.1823, 0.4125, 0.8953]], "relaxed_in": "r²SCAN", "starting_structure": "a calculated one from the Alexandria database"}, "values": {"band_gap_eV": 2.72, "gap_type": "indirect, but nearly direct", "valence_top_at": "zone-boundary point k = (0, 1, 0)", "conduction_bottom_at": "near k = (0.35, 0, −0.01)", "least_direct_gap_eV": 2.74, "least_direct_gap_at": "Γ", "band_gap_with_spin_orbit_eV": null}, "ground_state": {"method": "r²SCAN", "program": "dft", "energy_above_hull_meV_per_atom": 27, "band_gap_eV": 0.93, "band_gap_with_spin_orbit_eV": 0.78, "magnetic_order": "ferromagnetic", "kind_of_order_is_decided_in_this_method": false}, "notes_on_the_results": {"notes": ["Both edges belong to the majority spin.", "HSE06 with spin–orbit coupling isn't set up here for magnets. The change that the coupling makes in r²SCAN would leave a gap of 2.57 eV, but what it does to this partly filled shell there needn't hold in HSE06.", "The remaining notes are on the crystal's structure and ground state.", "The ground state's moments on plutonium are the spins alone, without the orbital moments that spin–orbit coupling brings. The real moments on plutonium, and their order, may be quite different, or they may vanish.", "The magnetic order is undecided, since the lowest states are too close to rank with confidence."]}, "run_times": {"this_property": ["HSE06 single point with band energies, 2 runs (16 atoms, 30 k-points, bands at 6 k-points, spin-polarised): 6.4 to 7.0 min each on 16 vCPUs (Intel Xeon).", "PBEsol+U single point, 2 runs (16 atoms, 12 k-points, spin-polarised): 22 to 28 s each on 4 vCPUs (Intel Xeon).", "PBEsol+U search for the lowest filling of the orbitals (16 atoms, 12 k-points, spin-polarised, light settings): 66 s on 4 vCPUs (Intel Xeon).", "Together these used 3.7 vCPU-hours."]}}